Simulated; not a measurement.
{"material": "Mg₂La on Si(001)", "family": "metallic compounds on silicon and germanium", "design": {"semiconductor": "Si", "face": "(001)", "contact": "Mg2La"}, "name": "Mg₂La on Si(001)", "semiconductor": "Si", "semiconductor_face": "(001)", "contact": "Mg2La", "contact_structure": "relaxed from COD 2206344", "contact_space_group": "Fd-3m", "spin": "none, so any magnetic order is left out", "terminating_element": null, "segregated_element": null, "method": "Periodic cells of alternating semiconductor and contact, each with two interfaces and its own orientation of the contact, which takes the strain. The learned potential PET-MAD chose each cell's endings and arrangement. Our DFT code then relaxed all but the semiconductor's middle in r²SCAN (PAW, 480 eV). A barrier joins r²SCAN's Fermi level to the bulk's HSE06 band edges through the electrostatic potential in that middle, with spin–orbit coupling in the valence edge. It and the interface energy are means of the cell's two interfaces. The interface energy is against the bulk semiconductor and the strained contact, whose strain energy is the learned potential's, at the chemical potentials given, which are in the middle of any range that is left free, and against the pure element for any added atoms. That with no reservoir has each cell at the potentials that favour it least, of those that the two crystals allow. A relaxation has settled once its forces are under 0.12 eV/Å and the next step promises under 0.03 eV, or once they are under 0.35 eV/Å and two steps have gained under 0.03 eV.", "check_against_measurements": {"summary": "This method failed its comparison with measurements on such contacts. Against published barriers of 12 compound contacts on Si and Ge, half of them sputtered nitrides and most with one reading, it was 0.30 eV off (root mean square). The difference between two contacts was 0.36 eV off, which is worse than the 0.26 eV of predicting none, and had the right sign in only 7 of 18 pairs that differ by 0.2 eV or more. Three of the nitrides, including the worst miss, had an amorphous layer at the interface, which the calculation lacks, but it fails without them too. SiGe and interface energies are unchecked. So these values are this method's, and aren't known to be a real contact's.", "properties": {}}, "notes": ["every interface is clean and at 0 K; the search lets the outer 3 to 4 Å of each crystal mix, which for a reactive metal can take up most or all of the contact, as that may be only 11 Å thick", "the search is short and can miss the lowest arrangement, and the barriers have no image lowering or band bending", "the k-mesh is shifted to leave out the zone's centre, so states at a band's very edge aren't sampled; a negative barrier means that the Fermi level lies in the band, and its size is rough", "VASP supplied the band edges' small steps from the k-mesh to the true extrema, and the spin–orbit shift"], "caution": "Some of these results are doubtful; see the notes after them.", "electron_barrier_eV": 0.21, "hole_barrier_eV": 0.91, "hse06_band_gap_eV": 1.12, "interface_energy_J_per_m2": 0.06, "interface_energy_with_no_reservoir_J_per_m2": 0.18, "values_are": "means over the cells", "cells_without_a_result": 0, "barrier_standard_error_eV": 0.14, "barrier_standard_error_is": "from the difference between a cell's two interfaces", "chemical_potentials_against_the_elements_eV": {"Si": 0.0, "Mg": -0.12, "La": -0.23}, "cells": [{"contact_face": "(100)", "contact_strains_percent": [-2.2, -2.2], "area_angstrom2": 74.0, "formula": "La16Mg23Si80", "electron_barrier_eV": 0.21, "hole_barrier_eV": 0.91, "interface_energy_J_per_m2": 0.06, "rough_electron_barriers_at_the_semiconductors_upper_and_lower_faces_from_the_field_in_its_middle_eV": [0.35, 0.07], "k_mesh": [4, 4, 1], "largest_force_eV_per_angstrom": 0.062, "relaxation_settled": true, "thickest_mixed_layer_angstrom": 1.7, "contact_atoms": 39, "contact_atoms_over_3.6_angstrom_from_the_semiconductors": 23, "structure_from_the_learned_potential": {"lattice_angstrom": [[3.846, 7.693, 0.0], [-7.693, 3.846, 0.0], [-3.171, 2.221, 36.302]], "species": ["Mg", "La", "Mg", "Mg", "La", "La", "La", "La", "Si", "Si", "Si", "Si", "Si", "Si", "Si", "Si", "Si", "Si", "Si", "Si", "Si", "Si", "Si", "Si", "Si", "Si", "Si", "Si", "Si", "Si", "Si", "Si", "Si", "Si", "Si", "Si", "Si", "Si", "Si", "Si", "Si", "Si", "Si", "Si", "Si", "Si", "Si", "Si", "Si", "Si", "Si", "Si", "Si", "Si", "Si", "Si", "Si", "Si", "Si", "Si", "Si", "Si", "Si", "Si", "Si", "Si", "Si", "Si", "Si", "Si", "Si", "Si", "Si", "Si", "Si", "Si", "Si", "Si", "Si", "Si", "Si", "Si", "Si", "La", "Si", "La", "Si", "Si", "Si", "Si", "La", "Mg", "Mg", "Mg", "Mg", "La", "La", "Mg", "Mg", "Mg", "Mg", "La", "La", "Mg", "Mg", "Mg", "Mg", "La", "La", "Mg", "Mg", "Mg", "Mg", "La", "La", "Mg", "Mg", "Mg", "Mg"], "cartesian_positions_angstrom": [[1.058, 8.098, -14.226], [-4.695, 6.242, -13.727], [-4.119, 9.382, -12.894], [0.737, 5.028, -12.799], [-2.305, 3.816, -11.837], [-1.434, 7.577, -11.614], [-5.949, 3.922, -11.151], [2.136, 7.702, -10.939], [-3.914, 6.281, -10.359], [-3.86, 8.972, -10.239], [0.043, 2.597, -10.227], [0.039, 5.172, -10.169], [-3.846, 1.994, -10.142], [-1.973, 5.75, -8.929], [-5.751, 5.931, -8.854], [-1.949, 9.511, -8.844], [-1.888, 2.084, -8.806], [1.958, 5.592, -8.811], [-5.808, 3.863, -7.603], [1.959, 7.69, -7.582], [-1.877, 7.632, -7.474], [-1.979, 3.925, -7.424], [-5.748, 7.673, -7.316], [0.048, 7.683, -6.15], [-3.915, 3.855, -6.136], [-3.782, 7.682, -6.08], [-7.69, 3.85, -6.165], [-0.038, 3.858, -6.082], [0.0, 9.616, -4.76], [-3.846, 5.77, -4.76], [-3.846, 9.616, -4.76], [0.0, 1.923, -4.76], [0.0, 5.77, -4.76], [1.923, 5.77, -3.4], [-1.923, 1.923, -3.4], [-1.923, 5.77, -3.4], [-1.923, 9.616, -3.4], [-5.77, 5.77, -3.4], [1.923, 7.693, -2.04], [-1.923, 3.846, -2.04], [-1.923, 7.693, -2.04], [-5.77, 3.846, -2.04], [-5.77, 7.693, -2.04], [-3.846, 7.693, -0.68], [-7.693, 3.846, -0.68], [0.0, 3.846, -0.68], [0.0, 7.693, -0.68], [-3.846, 3.846, -0.68], [-3.846, 9.616, 0.68], [0.0, 1.923, 0.68], [0.0, 5.77, 0.68], [0.0, 9.616, 0.68], [-3.846, 5.77, 0.68], [-1.923, 5.77, 2.04], [-1.923, 9.616, 2.04], [-5.77, 5.77, 2.04], [1.923, 5.77, 2.04], [-1.923, 1.923, 2.04], [-1.923, 7.693, 3.4], [-5.77, 3.846, 3.4], [-5.77, 7.693, 3.4], [1.923, 7.693, 3.4], [-1.923, 3.846, 3.4], [0.0, 3.846, 4.76], [0.0, 7.693, 4.76], [-3.846, 3.846, 4.76], [-3.846, 7.693, 4.76], [-3.846, 11.539, 4.76], [0.134, 5.766, 6.029], [0.027, 9.651, 6.109], [-3.858, 5.741, 6.182], [-3.912, 9.626, 6.136], [-0.113, 1.898, 6.17], [-1.726, 5.673, 7.351], [-1.93, 9.578, 7.366], [1.877, 5.884, 7.584], [-5.917, 5.725, 7.577], [-2.018, 1.874, 7.659], [-1.44, 7.659, 8.603], [-1.131, 3.775, 8.752], [-6.122, 3.547, 8.963], [1.896, 3.99, 8.992], [1.275, 7.69, 9.1], [-3.712, 5.333, 9.419], [-3.523, 8.105, 9.896], [0.25, 1.642, 10.744], [-3.303, 10.093, 11.015], [0.913, 4.809, 11.055], [-4.871, 3.112, 11.063], [-1.431, 4.251, 11.072], [-1.03, 7.494, 11.524], [2.174, 6.912, 12.444], [-4.542, 7.872, 12.566], [-2.654, 2.219, 12.612], [-3.594, 4.974, 12.776], [-0.136, 4.468, 13.811], [-2.207, 10.426, 13.849], [-2.615, 6.968, 14.891], [-0.724, 1.187, 14.822], [0.295, 7.926, 14.855], [-5.479, 6.015, 14.939], [2.697, 5.518, 16.011], [-3.104, 3.597, 16.082], [-1.637, 8.875, 17.121], [0.267, 3.12, 17.124], [-0.676, 5.998, 17.102], [-6.472, 4.096, 17.131], [1.743, 8.438, 18.173], [-4.071, 6.482, 18.19], [-4.518, 3.128, 19.304], [1.248, 5.043, 19.303], [-1.675, 4.088, 19.357], [-3.566, 9.827, 19.264], [0.715, 1.751, 20.534], [-1.136, 7.378, 20.454], [-3.638, 5.033, 21.621], [2.311, 7.022, 21.412], [-2.595, 2.182, 21.587], [-4.574, 7.911, 21.533]]}, "structure_relaxed_in_r2scan": {"lattice_angstrom": [[3.846, 7.693, 0.0], [-7.693, 3.846, 0.0], [-3.132, 2.297, 36.529]], "species": ["Mg", "La", "Mg", "Mg", "La", "La", "La", "La", "Si", "Si", "Si", "Si", "Si", "Si", "Si", "Si", "Si", "Si", "Si", "Si", "Si", "Si", "Si", "Si", "Si", "Si", "Si", "Si", "Si", "Si", "Si", "Si", "Si", "Si", "Si", "Si", "Si", "Si", "Si", "Si", "Si", "Si", "Si", "Si", "Si", "Si", "Si", "Si", "Si", "Si", "Si", "Si", "Si", "Si", "Si", "Si", "Si", "Si", "Si", "Si", "Si", "Si", "Si", "Si", "Si", "Si", "Si", "Si", "Si", "Si", "Si", "Si", "Si", "Si", "Si", "Si", "Si", "Si", "Si", "Si", "Si", "Si", "Si", "La", "Si", "La", "Si", "Si", "Si", "Si", "La", "Mg", "Mg", "Mg", "Mg", "La", "La", "Mg", "Mg", "Mg", "Mg", "La", "La", "Mg", "Mg", "Mg", "Mg", "La", "La", "Mg", "Mg", "Mg", "Mg", "La", "La", "Mg", "Mg", "Mg", "Mg"], "cartesian_positions_angstrom": [[1.048, 8.047, -14.286], [-4.743, 6.129, -13.743], [-4.1, 9.291, -12.902], [0.731, 4.936, -12.803], [-2.321, 3.712, -11.936], [-1.364, 7.548, -11.721], [-5.966, 3.906, -11.118], [2.116, 7.659, -11.025], [-3.891, 6.358, -10.354], [-3.84, 8.935, -10.202], [0.017, 2.598, -10.216], [0.018, 5.176, -10.172], [-3.842, 1.99, -10.123], [-1.968, 5.777, -8.93], [-5.745, 5.934, -8.864], [-1.945, 9.516, -8.81], [-1.884, 2.076, -8.808], [1.946, 5.59, -8.818], [-5.804, 3.872, -7.574], [1.962, 7.687, -7.577], [-1.87, 7.632, -7.454], [-1.985, 3.93, -7.437], [-5.757, 7.672, -7.326], [0.061, 7.684, -6.142], [-3.913, 3.856, -6.132], [-3.79, 7.683, -6.082], [-7.691, 3.85, -6.162], [-0.045, 3.859, -6.089], [0.0, 9.616, -4.76], [-3.846, 5.77, -4.76], [-3.846, 9.616, -4.76], [0.0, 1.923, -4.76], [0.0, 5.77, -4.76], [1.923, 5.77, -3.4], [-1.923, 1.923, -3.4], [-1.923, 5.77, -3.4], [-1.923, 9.616, -3.4], [-5.77, 5.77, -3.4], [1.923, 7.693, -2.04], [-1.923, 3.846, -2.04], [-1.923, 7.693, -2.04], [-5.77, 3.846, -2.04], [-5.77, 7.693, -2.04], [-3.846, 7.693, -0.68], [-7.693, 3.846, -0.68], [0.0, 3.846, -0.68], [0.0, 7.693, -0.68], [-3.846, 3.846, -0.68], [-3.846, 9.616, 0.68], [0.0, 1.923, 0.68], [0.0, 5.77, 0.68], [0.0, 9.616, 0.68], [-3.846, 5.77, 0.68], [-1.923, 5.77, 2.04], [-1.923, 9.616, 2.04], [-5.77, 5.77, 2.04], [1.923, 5.77, 2.04], [-1.923, 1.923, 2.04], [-1.923, 7.693, 3.4], [-5.77, 3.846, 3.4], [-5.77, 7.693, 3.4], [1.923, 7.693, 3.4], [-1.923, 3.846, 3.4], [0.0, 3.846, 4.76], [0.0, 7.693, 4.76], [-3.846, 3.846, 4.76], [-3.846, 7.693, 4.76], [-3.846, 11.539, 4.76], [0.132, 5.771, 6.016], [0.02, 9.667, 6.117], [-3.883, 5.763, 6.144], [-3.918, 9.624, 6.149], [-0.095, 1.881, 6.145], [-1.766, 5.711, 7.283], [-1.941, 9.641, 7.393], [1.854, 5.882, 7.59], [-5.914, 5.673, 7.562], [-1.986, 1.859, 7.612], [-1.407, 7.683, 8.535], [-1.106, 3.794, 8.698], [-6.138, 3.61, 9.002], [1.341, 3.928, 8.814], [1.181, 7.712, 9.038], [-3.65, 5.401, 9.438], [-3.444, 8.174, 9.823], [0.378, 1.546, 11.033], [-3.202, 10.011, 11.146], [1.032, 4.702, 11.082], [-4.789, 3.113, 11.077], [-1.389, 4.169, 11.066], [-0.896, 7.465, 11.438], [2.257, 6.805, 12.587], [-4.395, 7.803, 12.527], [-2.622, 2.164, 12.654], [-3.528, 4.941, 12.796], [-0.13, 4.419, 13.783], [-2.062, 10.34, 13.921], [-2.553, 6.937, 14.894], [-0.667, 1.125, 14.864], [0.324, 7.854, 14.877], [-5.45, 5.995, 14.95], [2.708, 5.46, 16.177], [-3.076, 3.561, 16.115], [-1.614, 8.844, 17.194], [0.279, 3.088, 17.198], [-0.675, 5.956, 17.174], [-6.444, 4.07, 17.213], [1.744, 8.372, 18.2], [-4.047, 6.465, 18.227], [-4.51, 3.098, 19.409], [1.241, 4.998, 19.432], [-1.654, 4.045, 19.483], [-3.557, 9.815, 19.402], [0.698, 1.748, 20.787], [-1.14, 7.385, 20.642], [-3.618, 5.034, 21.712], [2.28, 6.992, 21.522], [-2.64, 2.185, 21.797], [-4.551, 7.917, 21.714]]}}], "notes_on_the_results": {"notes": ["at electron barriers under 0.11 eV the Fermi level is inside r²SCAN's own conduction band, whose electrons may hold the barrier up", "in its cell the two crystals have mixed, so the interface isn't abrupt: the barrier there is that of the mixed layer found, and not of the contact's own crystal and face, and the interface energy includes the heat of that reaction, as far as this thin cell and short search let it go", "the search could add or remove atoms at the chemical potentials given, as if from a reservoir, and the interface energy includes what that gained; had the two crystals been their only source, with pure elements left over, the same cells would give 0.18 J/m², or less if those elements reacted in turn"]}, "run_times": ["structure search with the learned potential PET-MAD (119 atoms): 432 s on 16 vCPUs (AMD EPYC).", "r²SCAN relaxation in our DFT code (119 atoms): 88 s on 16 vCPUs (AMD EPYC).", "r²SCAN single point in our DFT code (119 atoms): 305 s on 16 vCPUs (AMD EPYC)."]}